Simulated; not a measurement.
{"formula": "Rb3Au2I", "space_group": "I4/mmm", "property": "electric field gradients and quadrupole couplings", "method": {"name": "r²SCAN", "program": "dft", "known_error": "These runs use's own PAW data, which differ from the ground state's."}, "notes": ["The gradients are for atoms at rest. Vzz is the tensor's principal value of largest size. A coupling is the size of eQVzz/h, for the isotope's tabulated quadrupole moment Q (Stone, IAEA, INDC(NDS)-0833, 2021). A site's number counts its element's sites in the structure's order.", "Spin–orbit coupling is left out, which can move the gradients at and beside Au and I. In our tests it moved some heavy elements' by next to nothing, and Bi's in Bi₂Se₃ by over half.", "The remaining notes are on the crystal's structure and ground state.", "In an intermetallic compound, boride, carbide or silicide of a transition metal, the gap in r²SCAN can be too wide as well as too narrow."], "values": {"sites": {"Rb1": {"Vzz_1e21_V_per_m2": 1.88, "asymmetry": 0.0, "isotope": "87Rb", "quadrupole_coupling_size_MHz": 6.07, "highest_NQR_line_MHz": 3.03}, "Rb2": {"Vzz_1e21_V_per_m2": -0.94, "asymmetry": 0.0, "isotope": "87Rb", "quadrupole_coupling_size_MHz": 3.04, "highest_NQR_line_MHz": 1.52}, "Au": {"Vzz_1e21_V_per_m2": 0.22, "asymmetry": 0.0, "Vzz_axis": "along c (towards a neighbouring Rb)", "isotope": "197Au", "quadrupole_coupling_size_MHz": 2.94, "highest_NQR_line_MHz": 1.47}, "I": {"Vzz_1e21_V_per_m2": 1.8, "asymmetry": 0.0, "isotope": "127I", "quadrupole_coupling_size_MHz": 30.0, "highest_NQR_line_MHz": 9.0}}}, "structure": {"cell": {"a": 5.054, "c": 21.341}, "sites": [["Rb", "2a", 0, 0, 0], ["Rb", "4e", 0, 0, 0.3291], ["Au", "4e", 0, 0, 0.1666], ["I", "2b", 0, 0, 0.5]], "relaxed_in": "r²SCAN", "starting_structure": "a calculated one from the Alexandria database"}, "ground_state": {"method": "r²SCAN", "program": "dft", "energy_above_hull_meV_per_atom": 64, "magnetic_order": "none"}, "notes_on_the_results": {"notes": ["By Löwdin's projections in the DFT code, Au's d orbitals hold 9.97 electrons, and dxy + dx²−y² − (dxz + dyz)/2 − dz² is 0.00, with z along the axis of Vzz. These counts move charge from anions to cations, so they compare only between sites with like neighbours, and to about 0.03 electron. A positive imbalance makes Vzz more positive, but uneven p orbitals, which aren't counted, often outweigh it.", "The gradient at Au is less sure than the known error says. Those of linear gold(I) were 11 to 38% too small, and those of square-planar gold(III) up to 1.9 mm/s off, most of all where the measured one is near zero."]}, "run_times": {"this_property": ["r²SCAN single point with electric field gradients (6 atoms, 144 k-points): 26 s on 4 vCPUs (Intel Xeon).", "r²SCAN single point (6 atoms, 144 k-points): 14 s on 4 vCPUs (Intel Xeon).", "Together these used 2.7 vCPU-minutes."]}}